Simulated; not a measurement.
{"series": "Wet etching by HF, with 3 further water molecules: Si(OH)–SiH₃, with SiH₃ or GeH₃ on the centre", "what_changes": "the number of GeH₃ groups on the centre", "about": "These values are gathered from the members' own records, and the series may have further members that aren't given here. A pair of members is compared in the methods that have both. The methods disagree on it if two put it in opposite orders, each by more than any stated margin, and it's otherwise too close to tell if one is within that margin. Signs are counted likewise. A percentage is null where the mean size is within the margin. Agreement between methods doesn't show that they're right.", "quantities": [{"quantity": "the free-energy barrier at 25 °C, in kJ/mol, as the largest rise from the separate reactants, their complex or an intermediate", "methods_and_checks": ["Each cluster is a free molecule, whose name gives the bond that breaks after a dash, or as atoms 1 and 2 of its SMILES, and one step's rate isn't a film's etch rate. The functionals' values are def2-TZVPD single points by PySCF 2.15.1, in SMD water unless another continuum is named, on B3LYP-D4's structures, which a learned potential proposed, and with B3LYP-D4's vibrations. Any CCSD(T) is Psi4 1.11's DLPNO, with MP2's correction to the basis limit and ωB97M-V's solvation. The separate reactants are the cluster alone, and the etchant with its waters, each at 1 mol/L but for water, which is pure. Every method's barrier is along the path whose top is the lowest found by ωB97M-V, though it may start from a minimum beside that path, and every method's highest free energy is on that same path, which needn't be the lowest by the other methods. These calculations missed their check against measurements. ωB97M-V's barriers are 13 kJ/mol (17%) off on average for molecules in water, and order 49 of 53 clearly different pairs rightly, but its differences are about as far off as the measured ones are large. Against films' etch rates it's 27 kJ/mol (30%) off for Si, Ge and their compounds, and 44 (54%) too low for metals' oxides. It orders only 24 of 35 clear pairs of films rightly, and wrongly makes nitride faster than silica in dilute HF, and Ge slower than Si in H₂O₂."], "members": [{"member": "Si(SiH₃)₂(OH)–SiH₃", "note": "Associative.", "ωB97M-V": 93.2, "PBE0-D3(BJ)": 97.1, "r²SCAN-D4": 93.0, "LC-ωPBE-D3(BJ)": 110.1, "CCSD(T)": 105.8, "ωB97M-V in C-PCM": 105.5}, {"member": "Si(GeH₃)(SiH₃)(OH)–SiH₃", "note": "Associative.", "ωB97M-V": 90.4, "PBE0-D3(BJ)": 94.7, "r²SCAN-D4": 92.0, "LC-ωPBE-D3(BJ)": 107.8, "ωB97M-V in C-PCM": 105.1}, {"member": "Si(GeH₃)₂(OH)–SiH₃", "note": "Associative.", "ωB97M-V": 94.2, "PBE0-D3(BJ)": 99.2, "r²SCAN-D4": 97.3, "LC-ωPBE-D3(BJ)": 111.8, "ωB97M-V in C-PCM": 109.1}], "agreement": {"margin": 4.0, "all methods": {"on_each_member's_sign": {"agree": 3, "disagree": 0}, "on_each_pair's_order": {"agree": 0, "disagree": 0, "too_close_to_tell": 3}}, "PBE0-D3(BJ) against ωB97M-V": {"on_each_member's_sign": {"agree": 3, "disagree": 0}, "on_each_pair's_order": {"agree": 0, "disagree": 0, "too_close_to_tell": 3}, "mean_difference": 4.4, "mean_absolute_difference_as_percent_of_the_mean_size": 4.8, "mean_absolute_difference_in_changes_between_members_as_percent_of_their_mean_size": null}, "r²SCAN-D4 against ωB97M-V": {"on_each_member's_sign": {"agree": 3, "disagree": 0}, "on_each_pair's_order": {"agree": 0, "disagree": 0, "too_close_to_tell": 3}, "mean_difference": 1.5, "mean_absolute_difference_as_percent_of_the_mean_size": 1.8, "mean_absolute_difference_in_changes_between_members_as_percent_of_their_mean_size": null}, "LC-ωPBE-D3(BJ) against ωB97M-V": {"on_each_member's_sign": {"agree": 3, "disagree": 0}, "on_each_pair's_order": {"agree": 0, "disagree": 0, "too_close_to_tell": 3}, "mean_difference": 17.3, "mean_absolute_difference_as_percent_of_the_mean_size": 18.7, "mean_absolute_difference_in_changes_between_members_as_percent_of_their_mean_size": null}, "ωB97M-V in C-PCM against ωB97M-V": {"on_each_member's_sign": {"agree": 3, "disagree": 0}, "on_each_pair's_order": {"agree": 0, "disagree": 0, "too_close_to_tell": 3}, "mean_difference": 14.0, "mean_absolute_difference_as_percent_of_the_mean_size": 15.1, "mean_absolute_difference_in_changes_between_members_as_percent_of_their_mean_size": null}}}, {"quantity": "the path's highest free energy above the separate reactants at 25 °C, in kJ/mol", "methods_and_checks": ["Each cluster is a free molecule, whose name gives the bond that breaks after a dash, or as atoms 1 and 2 of its SMILES, and one step's rate isn't a film's etch rate. The functionals' values are def2-TZVPD single points by PySCF 2.15.1, in SMD water unless another continuum is named, on B3LYP-D4's structures, which a learned potential proposed, and with B3LYP-D4's vibrations. Any CCSD(T) is Psi4 1.11's DLPNO, with MP2's correction to the basis limit and ωB97M-V's solvation. The separate reactants are the cluster alone, and the etchant with its waters, each at 1 mol/L but for water, which is pure. Every method's barrier is along the path whose top is the lowest found by ωB97M-V, though it may start from a minimum beside that path, and every method's highest free energy is on that same path, which needn't be the lowest by the other methods. These calculations missed their check against measurements. ωB97M-V's barriers are 13 kJ/mol (17%) off on average for molecules in water, and order 49 of 53 clearly different pairs rightly, but its differences are about as far off as the measured ones are large. Against films' etch rates it's 27 kJ/mol (30%) off for Si, Ge and their compounds, and 44 (54%) too low for metals' oxides. It orders only 24 of 35 clear pairs of films rightly, and wrongly makes nitride faster than silica in dilute HF, and Ge slower than Si in H₂O₂."], "members": [{"member": "Si(SiH₃)₂(OH)–SiH₃", "ωB97M-V": 93.2, "PBE0-D3(BJ)": 97.1, "r²SCAN-D4": 93.0, "LC-ωPBE-D3(BJ)": 110.1, "CCSD(T)": 105.8, "ωB97M-V in C-PCM": 105.5}, {"member": "Si(GeH₃)(SiH₃)(OH)–SiH₃", "ωB97M-V": 90.4, "PBE0-D3(BJ)": 94.7, "r²SCAN-D4": 92.0, "LC-ωPBE-D3(BJ)": 107.8, "ωB97M-V in C-PCM": 105.1}, {"member": "Si(GeH₃)₂(OH)–SiH₃", "ωB97M-V": 94.2, "PBE0-D3(BJ)": 99.2, "r²SCAN-D4": 97.3, "LC-ωPBE-D3(BJ)": 111.8, "ωB97M-V in C-PCM": 109.1}], "agreement": {"margin": 4.0, "all methods": {"on_each_member's_sign": {"agree": 3, "disagree": 0}, "on_each_pair's_order": {"agree": 0, "disagree": 0, "too_close_to_tell": 3}}, "PBE0-D3(BJ) against ωB97M-V": {"on_each_member's_sign": {"agree": 3, "disagree": 0}, "on_each_pair's_order": {"agree": 0, "disagree": 0, "too_close_to_tell": 3}, "mean_difference": 4.4, "mean_absolute_difference_as_percent_of_the_mean_size": 4.8, "mean_absolute_difference_in_changes_between_members_as_percent_of_their_mean_size": null}, "r²SCAN-D4 against ωB97M-V": {"on_each_member's_sign": {"agree": 3, "disagree": 0}, "on_each_pair's_order": {"agree": 0, "disagree": 0, "too_close_to_tell": 3}, "mean_difference": 1.5, "mean_absolute_difference_as_percent_of_the_mean_size": 1.8, "mean_absolute_difference_in_changes_between_members_as_percent_of_their_mean_size": null}, "LC-ωPBE-D3(BJ) against ωB97M-V": {"on_each_member's_sign": {"agree": 3, "disagree": 0}, "on_each_pair's_order": {"agree": 0, "disagree": 0, "too_close_to_tell": 3}, "mean_difference": 17.3, "mean_absolute_difference_as_percent_of_the_mean_size": 18.7, "mean_absolute_difference_in_changes_between_members_as_percent_of_their_mean_size": null}, "ωB97M-V in C-PCM against ωB97M-V": {"on_each_member's_sign": {"agree": 3, "disagree": 0}, "on_each_pair's_order": {"agree": 0, "disagree": 0, "too_close_to_tell": 3}, "mean_difference": 14.0, "mean_absolute_difference_as_percent_of_the_mean_size": 15.1, "mean_absolute_difference_in_changes_between_members_as_percent_of_their_mean_size": null}}}, {"quantity": "the free energy of the whole reaction with the neutral reagent, between separate molecules with no explicit water at 25 °C, in kJ/mol", "methods_and_checks": ["Each cluster is a free molecule, whose name gives the bond that breaks after a dash, or as atoms 1 and 2 of its SMILES, and one step's rate isn't a film's etch rate. The functionals' values are def2-TZVPD single points by PySCF 2.15.1, in SMD water unless another continuum is named, on B3LYP-D4's structures, which a learned potential proposed, and with B3LYP-D4's vibrations. Any CCSD(T) is Psi4 1.11's DLPNO, with MP2's correction to the basis limit and ωB97M-V's solvation. The separate reactants are the cluster alone, and the etchant with its waters, each at 1 mol/L but for water, which is pure.", "Against eight measured equilibria, ωB97M-V's net reactions are 28 kJ/mol (109%) too favourable for the four in which HF replaces a borate's OH, and 6 (47%) off on average for the rest.", "Against the NBS tables (Wagman et al., J. Phys. Chem. Ref. Data 11, Suppl. 2, 1982), ωB97M-V in SMD hydrates a lone HF 14 kJ/mol (43%) too weakly, and a water 4 kJ/mol (16%) too strongly, which by itself makes the side with HF too high."], "members": [{"member": "Si(SiH₃)₂(OH)–SiH₃", "ωB97M-V": -133.3, "PBE0-D3(BJ)": -108.3, "r²SCAN-D4": -126.1, "LC-ωPBE-D3(BJ)": -116.9, "CCSD(T)": -126.3, "ωB97M-V in C-PCM": -134.7}, {"member": "Si(GeH₃)(SiH₃)(OH)–SiH₃", "ωB97M-V": -135.4, "PBE0-D3(BJ)": -110.3, "r²SCAN-D4": -128.3, "LC-ωPBE-D3(BJ)": -119.0, "CCSD(T)": -128.2, "ωB97M-V in C-PCM": -136.0}, {"member": "Si(GeH₃)₂(OH)–SiH₃", "ωB97M-V": -136.1, "PBE0-D3(BJ)": -110.9, "r²SCAN-D4": -128.9, "LC-ωPBE-D3(BJ)": -119.7, "CCSD(T)": -128.0, "ωB97M-V in C-PCM": -136.0}], "agreement": {"margin": 4.0, "all methods": {"on_each_member's_sign": {"agree": 3, "disagree": 0}, "on_each_pair's_order": {"agree": 0, "disagree": 0, "too_close_to_tell": 3}}, "PBE0-D3(BJ) against ωB97M-V": {"on_each_member's_sign": {"agree": 3, "disagree": 0}, "on_each_pair's_order": {"agree": 0, "disagree": 0, "too_close_to_tell": 3}, "mean_difference": 25.1, "mean_absolute_difference_as_percent_of_the_mean_size": 18.6, "mean_absolute_difference_in_changes_between_members_as_percent_of_their_mean_size": null}, "r²SCAN-D4 against ωB97M-V": {"on_each_member's_sign": {"agree": 3, "disagree": 0}, "on_each_pair's_order": {"agree": 0, "disagree": 0, "too_close_to_tell": 3}, "mean_difference": 7.17, "mean_absolute_difference_as_percent_of_the_mean_size": 5.3, "mean_absolute_difference_in_changes_between_members_as_percent_of_their_mean_size": null}, "LC-ωPBE-D3(BJ) against ωB97M-V": {"on_each_member's_sign": {"agree": 3, "disagree": 0}, "on_each_pair's_order": {"agree": 0, "disagree": 0, "too_close_to_tell": 3}, "mean_difference": 16.4, "mean_absolute_difference_as_percent_of_the_mean_size": 12.2, "mean_absolute_difference_in_changes_between_members_as_percent_of_their_mean_size": null}, "CCSD(T) against ωB97M-V": {"on_each_member's_sign": {"agree": 3, "disagree": 0}, "on_each_pair's_order": {"agree": 0, "disagree": 0, "too_close_to_tell": 3}, "mean_difference": 7.43, "mean_absolute_difference_as_percent_of_the_mean_size": 5.5, "mean_absolute_difference_in_changes_between_members_as_percent_of_their_mean_size": null}, "ωB97M-V in C-PCM against ωB97M-V": {"on_each_member's_sign": {"agree": 3, "disagree": 0}, "on_each_pair's_order": {"agree": 0, "disagree": 0, "too_close_to_tell": 3}, "mean_difference": -0.633, "mean_absolute_difference_as_percent_of_the_mean_size": 0.5, "mean_absolute_difference_in_changes_between_members_as_percent_of_their_mean_size": null}}}]}